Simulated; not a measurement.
{"series": "direct exchange between the top two layers, as the top layers change (dopant: In; crystal: Si; face: (001)-2×1; cover: none)", "what_changes": "the top layers", "about": "These values are gathered from the members' own records, and the series may have further members that aren't given here. A pair of members is compared in the methods that have both. The methods disagree on it if two put it in opposite orders, each by more than any stated margin, and it's otherwise too close to tell if one is within that margin. Signs are counted likewise. A percentage is null where the mean size is within the margin. Agreement between methods doesn't show that they're right.", "quantities": [{"quantity": "the barrier from the lowest earlier minimum on the surface to the saddle, in eV", "methods_and_checks": ["Plane-wave PAW DFT on slabs in the DFT code, with no zero-point terms. A learned potential proposed the structures, r²SCAN+rVV10 converged them, and any other method is a single point on those. This sort of step hasn't been checked against measurements. Where 17 of our saddles' energies from the gas were set against experiments, mostly for small molecules on silicon and metals, r²SCAN+rVV10 was off by 0.38 eV on average (70% of their mean size), and too low in 16. On the same structures the error was 0.30 eV (55%) in rev-vdW-DF2, 0.28 eV (51%) in RPBE. RPBE has no dispersion term, so can put a state that dispersion binds, as it does a large adsorbed molecule, far too high. The methods' agreement is therefore also counted without it."], "members": [{"member": "the crystal's own", "note": "Its own record lists a doubt.", "r²SCAN+rVV10": 1.06, "HSE06-D3(BJ)": 1.15, "rev-vdW-DF2": 0.79, "RPBE": 0.71}, {"member": "with its top layer of Ge", "r²SCAN+rVV10": 0.77, "HSE06-D3(BJ)": 0.81, "rev-vdW-DF2": 0.65, "RPBE": 0.66}], "agreement": {"margin": 0.03, "all methods but RPBE": {"on_each_member's_sign": {"agree": 2, "disagree": 0}, "on_each_pair's_order": {"agree": 1, "disagree": 0}}, "all methods": {"on_each_member's_sign": {"agree": 2, "disagree": 0}, "on_each_pair's_order": {"agree": 1, "disagree": 0}}, "HSE06-D3(BJ) against r²SCAN+rVV10": {"on_each_member's_sign": {"agree": 2, "disagree": 0}, "on_each_pair's_order": {"agree": 1, "disagree": 0}, "mean_difference": 0.065, "mean_absolute_difference_as_percent_of_the_mean_size": 7.1, "mean_absolute_difference_in_changes_between_members_as_percent_of_their_mean_size": 17.2}, "rev-vdW-DF2 against r²SCAN+rVV10": {"on_each_member's_sign": {"agree": 2, "disagree": 0}, "on_each_pair's_order": {"agree": 1, "disagree": 0}, "mean_difference": -0.195, "mean_absolute_difference_as_percent_of_the_mean_size": 21.3, "mean_absolute_difference_in_changes_between_members_as_percent_of_their_mean_size": 51.7}, "RPBE against r²SCAN+rVV10": {"on_each_member's_sign": {"agree": 2, "disagree": 0}, "on_each_pair's_order": {"agree": 1, "disagree": 0}, "mean_difference": -0.23, "mean_absolute_difference_as_percent_of_the_mean_size": 25.1, "mean_absolute_difference_in_changes_between_members_as_percent_of_their_mean_size": 82.8}}}, {"quantity": "the largest rise on the whole way from the reactants to the products, any desorption included, in eV", "methods_and_checks": ["Plane-wave PAW DFT on slabs in the DFT code, with no zero-point terms. A learned potential proposed the structures, r²SCAN+rVV10 converged them, and any other method is a single point on those. This sort of step hasn't been checked against measurements. Where 17 of our saddles' energies from the gas were set against experiments, mostly for small molecules on silicon and metals, r²SCAN+rVV10 was off by 0.38 eV on average (70% of their mean size), and too low in 16. On the same structures the error was 0.30 eV (55%) in rev-vdW-DF2, 0.28 eV (51%) in RPBE. RPBE has no dispersion term, so can put a state that dispersion binds, as it does a large adsorbed molecule, far too high. The methods' agreement is therefore also counted without it."], "members": [{"member": "the crystal's own", "note": "Its own record lists a doubt.", "r²SCAN+rVV10": 1.06, "HSE06-D3(BJ)": 1.15, "rev-vdW-DF2": 0.79, "RPBE": 0.71}, {"member": "with its top layer of Ge", "r²SCAN+rVV10": 0.77, "HSE06-D3(BJ)": 0.81, "rev-vdW-DF2": 0.65, "RPBE": 0.66}], "agreement": {"margin": 0.03, "all methods but RPBE": {"on_each_member's_sign": {"agree": 2, "disagree": 0}, "on_each_pair's_order": {"agree": 1, "disagree": 0}}, "all methods": {"on_each_member's_sign": {"agree": 2, "disagree": 0}, "on_each_pair's_order": {"agree": 1, "disagree": 0}}, "HSE06-D3(BJ) against r²SCAN+rVV10": {"on_each_member's_sign": {"agree": 2, "disagree": 0}, "on_each_pair's_order": {"agree": 1, "disagree": 0}, "mean_difference": 0.065, "mean_absolute_difference_as_percent_of_the_mean_size": 7.1, "mean_absolute_difference_in_changes_between_members_as_percent_of_their_mean_size": 17.2}, "rev-vdW-DF2 against r²SCAN+rVV10": {"on_each_member's_sign": {"agree": 2, "disagree": 0}, "on_each_pair's_order": {"agree": 1, "disagree": 0}, "mean_difference": -0.195, "mean_absolute_difference_as_percent_of_the_mean_size": 21.3, "mean_absolute_difference_in_changes_between_members_as_percent_of_their_mean_size": 51.7}, "RPBE against r²SCAN+rVV10": {"on_each_member's_sign": {"agree": 2, "disagree": 0}, "on_each_pair's_order": {"agree": 1, "disagree": 0}, "mean_difference": -0.23, "mean_absolute_difference_as_percent_of_the_mean_size": 25.1, "mean_absolute_difference_in_changes_between_members_as_percent_of_their_mean_size": 82.8}}}, {"quantity": "the reaction energy, in eV", "methods_and_checks": ["Plane-wave PAW DFT on slabs in the DFT code, with no zero-point terms. A learned potential proposed the structures, r²SCAN+rVV10 converged them, and any other method is a single point on those. This sort of step hasn't been checked against measurements. Where 17 of our saddles' energies from the gas were set against experiments, mostly for small molecules on silicon and metals, r²SCAN+rVV10 was off by 0.38 eV on average (70% of their mean size), and too low in 16. On the same structures the error was 0.30 eV (55%) in rev-vdW-DF2, 0.28 eV (51%) in RPBE. RPBE has no dispersion term, so can put a state that dispersion binds, as it does a large adsorbed molecule, far too high. The methods' agreement is therefore also counted without it."], "members": [{"member": "the crystal's own", "note": "Its own record lists a doubt.", "HSE06-D3(BJ)": -0.69, "rev-vdW-DF2": -0.65, "RPBE": -0.66}, {"member": "with its top layer of Ge", "note": "The program warned of one of its states in HSE06-D3(BJ).", "r²SCAN+rVV10": -0.71, "HSE06-D3(BJ)": -0.72, "rev-vdW-DF2": -0.65, "RPBE": -0.68}]}]}